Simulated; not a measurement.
{"formula": "V15Al", "space_group": "Pm-3m", "property": "relaxed structure and formation energy", "method": {"name": "r²SCAN", "program": "dft", "known_error": "On magnetic metals in our tests, it missed measured formation enthalpies by 0.08 eV per atom and volumes by 2% on average. Its competing phases and elements may have used any of our builds. Put on one zero, their energies agreed within 0.13 meV per atom in nine of ten, but about one magnetic run in fifty ended in another state."}, "notes": ["A learned potential took the relaxation's first steps, and DFT finished it. No distortion of lower symmetry was looked for, except any that an order of spins or orbitals brings, so the crystal may be unstable against one.", "The hull is built from a list of measured and predicted phases of these elements, in the same method. Most of those were relaxed by a learned potential and then loosely by DFT, which in a few left the potential's cell as it was.", "In our tests the cohesive energies of 22 transition metals missed by 0.4 eV per atom on average, and a compound carries its elements' errors in proportion.", "The states at the Fermi level are averaged over about 0.1 eV.", "A label such as V1 counts that element's sites, in the structure's order.", "The formation energy is relative to bcc V and fcc Al.", "Our list of phases has no other structure of this formula, so none was compared."], "caution": "Some of these results are doubtful; see the notes after them.", "structure": {"cell": {"a": 6.005}, "sites": [["V", "1a", 0, 0, 0], ["V", "3c", 0, 0.5, 0.5], ["V", "3d", 0.5, 0, 0], ["V", "8g", 0.2435, 0.2435, 0.2435], ["Al", "1b", 0.5, 0.5, 0.5]], "relaxed_in": "r²SCAN", "before_relaxation": {"source": "a guess, made by putting other elements into another crystal's structure, and relaxing or resizing it with learned potentials", "space_group": "Pm-3m", "cell": {"a": 5.985}, "sites": [["V", "1a", 0, 0, 0], ["V", "3c", 0, 0.5, 0.5], ["V", "3d", 0.5, 0, 0], ["V", "8g", 0.2445, 0.2445, 0.2445], ["Al", "1b", 0.5, 0.5, 0.5]]}}, "values": {"formation_energy_eV_per_atom": -0.052, "energy_above_hull_meV_per_atom": 17, "cohesive_energy_eV_per_atom": 4.66, "band_gap_eV": 0.0, "states_at_fermi_level_per_eV_per_atom": 1.01, "unenhanced_sommerfeld_coefficient_mJ_per_K2_per_mol_of_atoms": 2.38, "density_g_per_cm3": 6.07, "volume_Å3_per_atom": 13.53, "magnetic_order": "antiferromagnetic", "kind_of_order_is_decided_in_this_method": false, "net_moment_μB_per_formula_unit": 0.0, "dimensions_of_bonding": 3, "is_polar": false, "nearest_neighbours_Å": {"V–V": 2.53, "V–Al": 2.67}, "neighbours": {"V1": "14 V (8 at 2.53 and 6 at 3.00 Å)", "V2": "12 V (8 at 2.62 and 4 at 3.00 Å) and 2 Al at 3.00 Å", "V3": "14 V (8 at 2.58 and 6 at 3.00 Å)", "V4": "13 V at 2.53 to 3.08 Å and 1 Al at 2.67 Å", "Al": "14 V (8 at 2.67 and 6 at 3.00 Å)"}, "lowest_mixture_of_other_formulas": [{"formula": "V", "share_of_atoms": 0.75}, {"formula": "V3Al", "space_group": "Fm-3m", "share_of_atoms": 0.25, "formation_energy_eV_per_atom": -0.278, "structure_is_from": "our own calculations"}], "energy_above_that_mixture_meV_per_atom": 17}, "notes_on_the_results": {"notes": ["The relaxed crystal is itself among the listed phases, one built by analogy with a form of V₁₄MoAl.", "The magnetic order is undecided, since the lowest states are too close to rank with confidence. DFT often gives a metal weak moments that the real one lacks, so this one's may not be real.", "In its magnetic order, a distortion strains the crystal by up to 0.8% and shifts atoms by up to 0.02 Å, which is averaged out in the structure that is given."]}, "run_times": {"relaxation_and_ground_state": ["The learned potential PET-OMat, first guess at the structure, which DFT may not use (16 atoms): 8 s on 4 vCPUs (Intel Xeon).", "r²SCAN single point, 14 runs (16 atoms): from 12 s (256 k-points, light settings) to 38 s (54 k-points, spin-polarised) on 4 vCPUs (AMD EPYC), summing to 6.7 min.", "r²SCAN single point, 7 runs: from 9 s (16 atoms, 11×11×11 k-mesh) to 70 s (32 atoms, 8×8×8 k-mesh, spin-polarised) on 16 vCPUs (AMD EPYC), summing to 4.2 min.", "r²SCAN relaxation, 4 runs: from 8 s (16 atoms, 256 k-points, 4 steps) to 83 s (32 atoms, 5×5×5 k-mesh, spin-polarised, 5 steps) on 16 vCPUs (AMD EPYC), summing to 2.5 min.", "r²SCAN single point with band energies (32 atoms, 8×8×8 k-mesh, bands at 65 k-points, spin-polarised): 2.1 min on 16 vCPUs (AMD EPYC).", "Together these used 2.8 vCPU-hours."]}}